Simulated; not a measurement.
{"formula": "Mg2SiSe4", "space_group": "Pnma", "property": "lattice thermal conductivity", "of": {"temperature_K": 300}, "method": {"name": "the phonons' Boltzmann equation with three-phonon, four-phonon and isotope scattering, and wave-like tunnelling between branches, on forces from r²SCAN", "program": "The DFT code, phono3py 4.13 and FourPhonon 1.3, with our own scripts for the force constants", "known_error": "In our test of r²SCAN near 300 K on 44 crystals that are bonded in three dimensions, it lay typically 13% above single crystals' measured values and 50% above polycrystals', and one in ten was off by a factor of 2."}, "notes": ["The crystal is taken as perfectly ordered, and any mixing of its elements on one kind of site, as in a solid solution, would usually lower the conductivity, and greatly if their masses differ widely.", "The conductivity is a mean over directions, for the perfect lattice as it is at 0 K, whether or not that survives to this temperature.", "The force constants were fitted to the forces in 50 randomly displaced supercells, with Born charges found by perturbation theory with r²SCAN.", "The strongest bonds set the cubic forces' share, which says little of a loosely held atom.", "The carriers' medians are weighted by the heat that each mode carries, and that of the free path needn't be the product of the other two. These medians follow whichever modes still carry the heat, so more scattering can raise them.", "The carriers' speed along a direction is only its part that way, and the figures that name no direction are of the mean.", "Branches are counted from the lowest at each wavevector.", "The phonons' mesh has 189 wavevectors, and a listed mode's share of the heat is that of all its equivalent wavevectors together. The modes nearest Γ also stand for the longer waves that the mesh misses, so their shares, and those of the lowest frequencies, depend on the mesh.", "Tunnelling between branches is in the conductivity, and is left out of the shares of the heat and of the medians.", "An element's sites are numbered in the order in which the structure lists them.", "Wavevectors q are in the reciprocal axes of the conventional cell.", "The remaining notes are on the crystal's structure and ground state.", "The gap in r²SCAN is typically 20 to 30% too narrow, by our tests."], "structure": {"cell": {"a": 13.405, "b": 7.831, "c": 6.254}, "sites": [["Mg", "4a", 0, 0, 0], ["Mg", "4c", 0.2318, 0.25, 0.4939], ["Si", "4c", 0.4111, 0.25, 0.9045], ["Se", "4c", 0.0677, 0.25, 0.7431], ["Se", "4c", 0.4076, 0.25, 0.2646], ["Se", "8d", 0.1673, 0.5212, 0.2491]], "relaxed_in": "r²SCAN", "starting_structure": "a calculated one from the Materials Project"}, "values": {"conductivity_W_per_m_K": 2.8, "conductivity_by_axis_W_per_m_K": {"a": 2.0, "b": 2.5, "c": 4.0}, "isotopically_pure_conductivity_W_per_m_K": 2.9, "conductivity_in_100_nm_grains_W_per_m_K": 2.0, "conductivity_by_axis_within_one_100_nm_grain_W_per_m_K": {"a": 1.4, "b": 1.9, "c": 2.7}, "frequency_below_which_heat_is_carried_in_100_nm_grains_cm-1": {"50%": 54, "90%": 125}, "percent_of_heat_by_the_lowest_three_branches_in_100_nm_grains": 48, "lattice_thermal_diffusivity_mm2_per_s": 1.7, "isochoric_heat_capacity_MJ_per_m3_K": 1.62, "heat_carriers": {"median_free_path_nm": 33, "median_speed_km_per_s": 2.3, "median_lifetime_ps": 12, "percent_of_heat_capacity_that_carries_half_the_heat": 1.0}, "heat_carriers_along_the_best_direction": {"median_speed_km_per_s": 1.8, "median_lifetime_ps": 12, "percent_of_heat_capacity_that_carries_half_the_heat": 0.59}, "heat_carriers_along_the_worst_direction": {"median_speed_km_per_s": 1.6, "median_lifetime_ps": 13, "percent_of_heat_capacity_that_carries_half_the_heat": 0.43}, "frequency_below_which_heat_is_carried_cm-1": {"50%": 46, "90%": 104}, "percent_of_heat_by_frequency_cm-1": {"0 to 40": 40, "40 to 60": 27, "60 to 80": 15, "80 to 100": 7, "100 to 120": 3, "120 to 140": 2, "140 to 160": 2, "over 160": 4}, "percent_of_heat_by_branch": {"1": 15, "2": 23, "3": 20, "4": 6, "5": 8, "6": 2, "7 to 84": 26}, "modes_that_carry_the_most_heat": [{"branch": 3, "at": "q = (0, 0, 1/9)", "equivalent_wavevectors": 2, "frequency_cm-1": 33, "speed_km_per_s": 5.4, "lifetime_ps": 68, "percent_of_heat": 7.7}, {"branch": 2, "at": "q = (1/3, 0, 1/9)", "equivalent_wavevectors": 4, "frequency_cm-1": 29, "speed_km_per_s": 2.7, "lifetime_ps": 47, "percent_of_heat": 3.2}, {"branch": 2, "at": "q = (1/3, 1/7, 1/9)", "equivalent_wavevectors": 8, "frequency_cm-1": 33, "speed_km_per_s": 2.7, "lifetime_ps": 26, "percent_of_heat": 2.9}, {"branch": 2, "at": "q = (0, 1/7, 1/9)", "equivalent_wavevectors": 4, "frequency_cm-1": 24, "speed_km_per_s": 2.8, "lifetime_ps": 48, "percent_of_heat": 2.8}, {"branch": 3, "at": "q = (0, 1/7, 0)", "equivalent_wavevectors": 2, "frequency_cm-1": 26, "speed_km_per_s": 4.2, "lifetime_ps": 35, "percent_of_heat": 2.5}, {"branch": 3, "at": "q = (0, 1/7, 1/9)", "equivalent_wavevectors": 4, "frequency_cm-1": 40, "speed_km_per_s": 4.7, "lifetime_ps": 15, "percent_of_heat": 2.4}, {"branch": 5, "at": "q = (1/3, 1/7, 1/9)", "equivalent_wavevectors": 8, "frequency_cm-1": 51, "speed_km_per_s": 3.9, "lifetime_ps": 10, "percent_of_heat": 2.4}, {"branch": 3, "at": "q = (1/3, 0, 0)", "equivalent_wavevectors": 2, "frequency_cm-1": 36, "speed_km_per_s": 3.8, "lifetime_ps": 22, "percent_of_heat": 2.0}], "heat_capacity_weighted_anharmonic_linewidth_percent_of_frequency": 2.1, "cubic_forces_at_classical_thermal_displacements_percent_of_harmonic": 18, "four_phonon_percent_of_heat_carrying_phonons_scattering": 6, "tunnelling_percent_of_conductivity": 8}, "ground_state": {"method": "r²SCAN", "program": "dft", "energy_above_hull_meV_per_atom": 0, "magnetic_order": "none"}, "notes_on_the_results": {"notes": ["The conductivity would be 6% higher without four-phonon scattering, and unchanged in the relaxation-time approximation.", "Our own correction for the longest sound waves, which phono3py's mesh samples poorly, gives 12% of the conductivity.", "The grains' walls are taken to scatter every phonon. The conductivity in grains includes 0.24 W/(m K) of tunnelling, which was calculated again with the walls' scattering added to the modes' widths. The values by axis within one grain include tunnelling.", "Tunnelling isn't calculated again for the mean values without four-phonon scattering and with one isotope of each element, but is held at 0.23 W/(m K).", "By the fitted force constants, the lowest optical mode at Γ is 45 cm⁻¹, moving the atoms mostly along b, with 84% of its kinetic energy on Se (34% on Se1 and 27% on Se2) and 10% on Mg (10% on Mg1); and the lowest mode of the waves that double the cell, at q = (1/2, 0, 0), is 29 cm⁻¹, moving the atoms mostly along b, with 81% of its kinetic energy on Se (37% on Se3 and 24% on Se1) and 12% on Mg. Under 40 cm⁻¹ the fit can be off by tens of cm⁻¹, and can hide a weak instability. A mode can be low because its atoms are heavy, so these shares needn't show which atom is held most loosely.", "A separate calculation of its harmonic spectrum, by frozen waves, found no imaginary mode at its own wavevectors."]}, "run_times": {"this_property": ["Drawing of randomly displaced supercells: 2 s on 4 vCPUs (Intel Xeon).", "r²SCAN single point, 54 runs: from 17 s (112 atoms, 2 k-points) to 87 s (84 atoms, 12 k-points) on 16 vCPUs, summing to 41 min.", "r²SCAN DFPT permittivity and Born charges with their ground state (28 atoms, 24 k-points, further k-points of its own for the field's response): 80 s on 16 vCPUs (AMD EPYC).", "phono3py and FourPhonon, phonon Boltzmann transport with three-phonon scattering and randomly sampled four-phonon processes, after a fit of force constants to given forces (28 atoms, 189 three-phonon q-points): 4.8 min on 16 vCPUs (Intel Xeon).", "Together these used 12 vCPU-hours."]}}